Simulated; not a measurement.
{"formula": "AlRuIrO6", "space_group": "P-31c", "property": "electric field gradients and quadrupole couplings", "method": {"name": "r²SCAN", "program": "dft", "known_error": "These runs use the DFT code's usual PAW data, as the ground state did."}, "notes": ["The gradients are for atoms at rest. Vzz is the tensor's principal value of largest size. A coupling is the size of eQVzz/h, for the isotope's tabulated quadrupole moment Q (Stone, IAEA, INDC(NDS)-0833, 2021).", "Spin–orbit coupling is left out, which can move the gradients at and beside Ir. In our tests it moved some heavy elements' by next to nothing, and Bi's in Bi₂Se₃ by over half.", "The gradients are those of the magnetic state, whose order, uneven filling of the orbitals or slight distortion can give a site a gradient or an asymmetry that the structure's symmetry forbids. Where it makes a site's atoms differ, the largest is given. An NQR line leaves out the hyperfine field of that order, which would split it.", "The gradient at Ru depends on how its open d shell is filled, which spin–orbit coupling, left out here, can change. In our tests on four salts of Fe with nearly degenerate d orbitals, the splittings were mostly 1.6 to 3 times too large.", "The remaining notes are on the crystal's structure and ground state.", "Without a U, r²SCAN can turn an insulating oxide or halide with moments into a metal.", "The magnetic orders were compared without spin–orbit coupling, which is strong on Ru, and can change which is lowest.", "r²SCAN can give a metal moments that are too large, or that the real one lacks, and can choose the wrong order."], "caution": "Some of these results are doubtful; see the notes after them.", "structure": {"cell": {"a": 4.919, "c": 8.394}, "sites": [["Al", "2c", "1/3", "2/3", 0.25], ["Ru", "2b", 0, 0, 0], ["Ir", "2d", "2/3", "1/3", 0.25], ["O", "12i", 0.0138, 0.3434, 0.1278]], "relaxed_in": "r²SCAN", "starting_structure": "a calculated one from the Alexandria database"}, "values": {"sites": {"Al": {"Vzz_1e21_V_per_m2": 0.17, "asymmetry": 0.0, "isotope": "27Al", "quadrupole_coupling_size_MHz": 0.612, "highest_NQR_line_MHz": 0.184}, "Ru": {"Vzz_1e21_V_per_m2": 3.26, "asymmetry": 0.0, "isotope": "101Ru", "quadrupole_coupling_size_MHz": 36.3, "highest_NQR_line_MHz": 10.9}, "Ir": {"Vzz_1e21_V_per_m2": 22.6, "asymmetry": 0.0, "Vzz_axis": "along c", "isotope": "191Ir", "quadrupole_coupling_size_MHz": 447, "highest_NQR_line_MHz": 223}, "O": {"Vzz_1e21_V_per_m2": 7.49, "asymmetry": 0.57, "isotope": "17O", "quadrupole_coupling_size_MHz": 4.63, "highest_NQR_line_MHz": 1.32}}}, "ground_state": {"method": "r²SCAN", "program": "dft", "energy_above_hull_meV_per_atom": 82, "magnetic_order": "ferromagnetic"}, "notes_on_the_results": {"notes": ["By Löwdin's projections in the DFT code, Ir's d orbitals hold 6.96 electrons, and dxy + dx²−y² − (dxz + dyz)/2 − dz² is +0.11, with z along the axis of Vzz. These counts move charge from anions to cations, so they compare only between sites with like neighbours, and to about 0.03 electron. A positive imbalance makes Vzz more positive, but uneven p orbitals, which aren't counted, often outweigh it.", "The gradient at Ir is less sure than the known error says.", "At Al, Ru and O, a coarser mesh of k-points may change the gradient by up to a quarter, or by 0.04 × 10²¹ V/m² where it is small."]}, "run_times": {"this_property": ["r²SCAN single point with electric field gradients (18 atoms, 1,296 k-points, spin-polarised): 34 s on 16 vCPUs (Intel Xeon).", "r²SCAN single point with electric field gradients on a coarser k-mesh as a check (18 atoms, 600 k-points, spin-polarised): 78 s on 4 vCPUs (Intel Xeon).", "r²SCAN single point (18 atoms, 600 k-points, spin-polarised): 26 s on 16 vCPUs (AMD EPYC).", "Together these used 21 vCPU-minutes."]}}